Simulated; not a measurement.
{"formula": "Cs3Sb2Cl9", "space_group": "P-3m1", "property": "the gap in a hybrid made for molecules, with unscreened exchange at long range", "method": {"name": "a long-range corrected hybrid, starting from the crystal as relaxed in r²SCAN+rVV10", "program": "dft", "settings": {"hybrid": "LC-wPBE"}, "run_in": "LC-ωPBE", "as_run": ["The DFT code calculated the crystal as relaxed in r²SCAN+rVV10, with no atom moved, in LC-ωPBE, which has no exact exchange at short range and 100% at long range, on PBE."], "in_general": "CAM-B3LYP (Yanai et al., 2004) and LC-ωPBE (Vydrov and Scuseria, 2006) lack a crystal's screening. Spin–orbit coupling and zero-point motion are left out. Allowing for those, in our tests CAM-B3LYP's gaps were 1 to 3 eV too wide in semiconductors and main-group oxides, and LC-ωPBE's 4 to 5, reaching 5 and 7 with partly filled d shells. CAM-B3LYP was within about 1 eV in alkali halides and alkaline-earth fluorides. The DFT code gives the levels and the moments. Our own scripts find the band edges, taking levels between the k-mesh's points from a like hybrid of shorter range."}, "notes": ["The DFT code calculated the crystal as relaxed in r²SCAN+rVV10, with no atom moved, in LC-ωPBE, which has no exact exchange at short range and 100% at long range, on PBE."], "structure": {"cell": {"a": 7.497, "c": 9.232}, "sites": [["Cs", "1a", 0, 0, 0], ["Cs", "2d", "1/3", "2/3", 0.3311], ["Sb", "2d", "1/3", "2/3", 0.8094], ["Cl", "3e", 0.5, 0, 0], ["Cl", "6i", 0.1714, 0.8286, 0.6611]], "relaxed_in": "r²SCAN+rVV10", "starting_structure": "a measured one from the Crystallography Open Database"}, "values": {"band_gap_by_LC-ωPBE_in_eV": 7.26}, "notes_on_the_results": {"notes": ["Band gap (LC-ωPBE): 7.26 eV, indirect, from Γ to a point near k = (0, 0.17, 0.42). The least direct gap is 7.38 eV, at Γ. r²SCAN+rVV10's own gap is 2.44 eV, and its least direct gap is 2.53 eV. Here k is in the reciprocal axes of the conventional cell."]}, "run_times": {"this_calculation": ["LC-ωPBE single point (14 atoms, 18 k-points): 47 s on 16 vCPUs (AMD EPYC).", "The DFT code, double-range-separated hybrid single point with band energies (14 atoms, 18 k-points, bands at 3 k-points): 1.7 min on 16 vCPUs (AMD EPYC).", "Together these used 39 vCPU-minutes."]}}